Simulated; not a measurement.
{"material": "RhGa on SiGe(110)", "family": "metallic compounds on silicon and germanium", "design": {"semiconductor": "SiGe", "face": "(110)", "contact": "RhGa"}, "name": "RhGa on SiGe(110)", "semiconductor": "SiGe", "semiconductor_face": "(110)", "contact": "RhGa", "contact_structure": "relaxed from COD 1540930", "contact_space_group": "Pm-3m", "spin": "none, so any magnetic order is left out", "terminating_element": null, "segregated_element": null, "method": "Periodic cells of alternating semiconductor and contact, each with two interfaces and its own orientation of the contact, which takes the strain. The learned potential PET-MAD chose each cell's endings and arrangement. Our DFT code then relaxed all but the semiconductor's middle in r²SCAN (PAW, 480 eV). A barrier joins r²SCAN's Fermi level to the bulk's HSE06 band edges through the electrostatic potential in that middle, with spin–orbit coupling in the valence edge. It and the interface energy are means of the cell's two interfaces. The interface energy is against the bulk semiconductor and the strained contact, whose strain energy is the learned potential's, at the chemical potentials given, and against the pure element for any added atoms. A relaxation has settled once its forces are under 0.12 eV/Å and the next step promises under 0.03 eV, or once they are under 0.35 eV/Å and two steps have gained under 0.03 eV.", "check_against_measurements": {"summary": "This method failed its comparison with measurements on such contacts. Against published barriers of 12 compound contacts on Si and Ge, half of them sputtered nitrides and most with one reading, it was 0.30 eV off (root mean square). The difference between two contacts was 0.36 eV off, which is worse than the 0.26 eV of predicting none, and had the right sign in only 7 of 18 pairs that differ by 0.2 eV or more. Three of the nitrides, including the worst miss, had an amorphous layer at the interface, which the calculation lacks, but it fails without them too. SiGe and interface energies are unchecked. So these values are this method's, and aren't known to be a real contact's.", "properties": {}}, "notes": ["every interface is clean and at 0 K; the search lets the outer 3 to 4 Å of each crystal mix, which for a reactive metal can take up most or all of the contact, as that may be only 11 Å thick", "the search is short and can miss the lowest arrangement, and the barriers have no image lowering or band bending", "the k-mesh is shifted to leave out the zone's centre, so states at a band's very edge aren't sampled; a negative barrier means that the Fermi level lies in the band, and its size is rough", "VASP supplied the band edges' small steps from the k-mesh to the true extrema, and the spin–orbit shift", "SiGe is an ordered crystal, which stands for the alloy with equal parts"], "caution": "Some of these results are doubtful; see the notes after them.", "electron_barrier_eV": 0.72, "hole_barrier_eV": 0.31, "hse06_band_gap_eV": 1.03, "interface_energy_J_per_m2": 0.43, "values_are": "means over the cells", "cells_without_a_result": 0, "barrier_standard_error_eV": 0.08, "barrier_standard_error_is": "from the 0.14 eV by which such a contact's cells usually scatter", "chemical_potentials_against_the_elements_eV": {"Si": 0.01, "Ge": 0.01, "Rh": -0.73, "Ga": -0.73}, "cells": [{"contact_face": "(100)", "contact_strains_percent": [3.2, -2.7], "area_angstrom2": 108.7, "formula": "Ga48Ge69Rh62Si72", "electron_barrier_eV": 0.64, "hole_barrier_eV": 0.39, "interface_energy_J_per_m2": 0.44, "k_mesh": [4, 2, 1], "largest_force_eV_per_angstrom": 0.068, "relaxation_settled": true, "thickest_mixed_layer_angstrom": 1.9, "contact_atoms": 110, "contact_atoms_over_3.6_angstrom_from_the_semiconductors": 63, "structure_from_the_learned_potential": {"lattice_angstrom": [[-7.841, 5.545, 0.0], [-3.921, -11.089, 0.0], [-0.287, -0.31, 41.123]], "species": ["Rh", "Rh", "Rh", "Rh", "Rh", "Rh", "Rh", "Rh", "Rh", "Rh", "Rh", "Rh", "Ga", "Ga", "Ga", "Ga", "Ga", "Ga", "Ga", "Ga", "Ga", "Ga", "Ga", "Ga", "Rh", "Rh", "Rh", "Rh", "Rh", "Rh", "Rh", "Rh", "Rh", "Rh", "Rh", "Si", "Si", "Si", "Rh", "Ge", "Si", "Ge", "Ge", "Ge", "Si", "Ge", "Rh", "Rh", "Ge", "Si", "Si", "Si", "Ge", "Ge", "Si", "Si", "Ge", "Ge", "Ge", "Si", "Si", "Ge", "Ge", "Si", "Ge", "Ge", "Si", "Si", "Si", "Si", "Si", "Ge", "Si", "Ge", "Si", "Ge", "Ge", "Ge", "Si", "Si", "Si", "Si", "Si", "Ge", "Ge", "Ge", "Ge", "Ge", "Si", "Si", "Si", "Si", "Si", "Ge", "Ge", "Ge", "Ge", "Ge", "Si", "Si", "Si", "Si", "Si", "Ge", "Ge", "Ge", "Ge", "Ge", "Si", "Si", "Si", "Si", "Si", "Ge", "Ge", "Ge", "Ge", "Ge", "Si", "Si", "Si", "Si", "Si", "Ge", "Ge", "Ge", "Ge", "Ge", "Si", "Si", "Si", "Si", "Si", "Ge", "Ge", "Ge", "Ge", "Ge", "Si", "Si", "Si", "Si", "Si", "Ge", "Ge", "Ge", "Ge", "Ge", "Ge", "Ge", "Ge", "Si", "Si", "Si", "Ge", "Ge", "Si", "Si", "Si", "Si", "Si", "Ge", "Ge", "Si", "Si", "Ge", "Ge", "Ge", "Ge", "Ge", "Si", "Ge", "Rh", "Si", "Si", "Ge", "Si", "Si", "Si", "Si", "Rh", "Rh", "Rh", "Rh", "Rh", "Rh", "Rh", "Rh", "Rh", "Rh", "Rh", "Ga", "Ga", "Ga", "Ga", "Ga", "Ga", "Ga", "Ga", "Ga", "Ga", "Ga", "Ga", "Rh", "Rh", "Rh", "Rh", "Rh", "Rh", "Rh", "Rh", "Rh", "Rh", "Rh", "Rh", "Ga", "Ga", "Ga", "Ga", "Ga", "Ga", "Ga", "Ga", "Ga", "Ga", "Ga", "Ga", "Rh", "Rh", "Rh", "Rh", "Rh", "Rh", "Rh", "Rh", "Rh", "Rh", "Rh", "Rh", "Ga", "Ga", "Ga", "Ga", "Ga", "Ga", "Ga", "Ga", "Ga", "Ga", "Ga", "Ga"], "cartesian_positions_angstrom": [[-0.526, -0.456, -18.66], [-9.293, -6.963, -18.583], [-2.479, -6.016, -18.559], [-6.367, -7.852, -18.567], [-3.477, 0.468, -18.562], [-6.373, 1.338, -18.567], [-1.484, -3.274, -18.54], [-4.425, -2.314, -18.507], [-7.362, -1.397, -18.504], [-3.421, -8.791, -18.524], [-5.414, -5.074, -18.507], [-8.36, -4.171, -18.511], [-7.354, 3.21, -17.239], [-5.395, -9.682, -17.116], [-9.364, -2.352, -17.052], [-7.327, -5.993, -17.057], [-3.438, -4.165, -17.032], [-4.437, -6.963, -17.032], [-6.387, -3.244, -16.995], [-2.482, -1.413, -17.004], [-10.273, -5.025, -17.02], [-5.482, -0.38, -16.891], [-4.512, 2.255, -16.902], [-8.259, 0.456, -16.878], [-0.423, -0.49, -15.737], [-3.31, 0.498, -15.624], [-9.304, -6.876, -15.612], [-1.494, -3.242, -15.588], [-2.534, -6.138, -15.489], [-6.418, -7.753, -15.478], [-7.564, -1.549, -15.471], [-4.531, -2.209, -15.44], [-5.259, -5.06, -15.395], [-3.766, -8.809, -15.218], [-8.095, -4.337, -15.144], [-7.266, 3.172, -14.731], [-9.491, -2.599, -14.242], [-4.423, -6.828, -14.117], [-5.482, 1.617, -14.071], [-3.25, -4.127, -14.064], [-7.568, -6.319, -14.057], [-10.396, -5.158, -13.987], [-6.257, -3.236, -13.965], [-5.681, -9.736, -13.832], [-4.395, -0.462, -13.796], [-7.357, 0.059, -13.656], [-2.039, -1.155, -13.515], [-7.92, 2.335, -12.809], [-7.841, 4.704, -12.125], [-2.316, -3.164, -12.05], [-5.742, 2.508, -11.937], [-9.72, -2.541, -11.877], [-7.799, -7.042, -11.786], [-4.024, -7.017, -11.749], [-5.889, -8.51, -11.706], [-5.931, -2.668, -11.674], [-3.896, -1.387, -11.632], [-7.79, -1.195, -11.559], [-9.75, -4.096, -9.954], [-7.854, -5.566, -9.881], [-11.704, -5.495, -9.886], [-5.912, -4.178, -9.816], [-2.007, -4.164, -9.848], [-3.966, -5.56, -9.844], [-5.818, 1.4, -9.791], [-1.942, 1.327, -9.712], [-3.896, -0.026, -9.709], [-7.822, 0.113, -9.645], [-9.789, -2.779, -7.908], [-1.965, -2.759, -7.893], [-5.903, -2.795, -7.835], [-7.812, 4.161, -7.925], [-5.846, 2.79, -7.853], [-7.829, -6.898, -7.862], [-5.88, -8.308, -7.821], [-3.915, -6.939, -7.867], [-7.843, -1.38, -7.787], [-3.939, -1.418, -7.787], [-3.924, 0.005, -5.864], [-7.847, -5.538, -5.883], [0.003, -0.016, -5.918], [-3.906, -5.549, -5.897], [-7.84, 0.013, -5.854], [-5.876, -4.172, -5.874], [-5.877, 1.397, -5.886], [-1.951, -4.142, -5.905], [-1.955, 1.381, -5.874], [-9.807, -4.15, -5.912], [-5.881, -8.317, -3.921], [-5.881, -2.772, -3.921], [-9.802, -2.772, -3.921], [-1.96, -2.772, -3.921], [-5.881, 2.772, -3.921], [-3.921, -1.386, -3.921], [-7.841, -6.931, -3.921], [-7.841, 4.158, -3.921], [-3.921, -6.931, -3.921], [-7.841, -1.386, -3.921], [-3.921, -5.545, -1.96], [-3.921, 0.0, -1.96], [-7.841, 0.0, -1.96], [-11.762, -5.545, -1.96], [-7.841, -5.545, -1.96], [-1.96, 1.386, -1.96], [-5.881, -4.158, -1.96], [-9.802, -4.158, -1.96], [-1.96, -4.158, -1.96], [-5.881, 1.386, -1.96], [-1.96, -2.772, 0.0], [-5.881, -8.317, 0.0], [-5.881, 2.772, 0.0], [-9.802, -2.772, 0.0], [-5.881, -2.772, 0.0], [-3.921, -6.931, 0.0], [-3.921, -1.386, 0.0], [-7.841, -1.386, 0.0], [-7.841, 4.158, 0.0], [-7.841, -6.931, 0.0], [-11.762, -5.545, 1.96], [-3.921, -5.545, 1.96], [-7.841, -5.545, 1.96], [-7.841, 0.0, 1.96], [-3.921, 0.0, 1.96], [-1.96, -4.158, 1.96], [-1.96, 1.386, 1.96], [-5.881, 1.386, 1.96], [-9.802, -4.158, 1.96], [-5.881, -4.158, 1.96], [-9.802, -2.772, 3.921], [-1.96, -2.772, 3.921], [-5.881, -2.772, 3.921], [-5.881, 2.772, 3.921], [-5.881, -8.317, 3.921], [-7.841, 4.158, 3.921], [-3.921, -6.931, 3.921], [-7.841, -6.931, 3.921], [-7.841, -1.386, 3.921], [-3.921, -1.386, 3.921], [-7.844, 0.004, 5.887], [0.018, 0.007, 5.875], [-3.917, 0.016, 5.847], [-7.852, -5.558, 5.886], [-3.946, -5.54, 5.885], [-9.795, -4.132, 5.911], [-1.961, -4.168, 5.885], [-5.916, -4.159, 5.887], [-5.876, 1.382, 5.886], [-1.947, 1.398, 5.92], [-3.951, -1.475, 7.695], [-7.77, 4.13, 7.798], [-7.83, -6.966, 7.842], [-1.949, -2.75, 7.823], [-5.956, -2.751, 7.84], [-9.82, -2.695, 7.868], [-3.965, -6.902, 7.867], [-7.865, -1.304, 7.906], [-5.829, 2.724, 7.886], [-5.876, -8.364, 7.958], [-3.96, -0.241, 9.674], [-7.874, -5.51, 9.727], [-7.721, 5.497, 9.759], [-1.981, 1.108, 9.794], [-5.986, -4.071, 9.827], [-3.987, -5.43, 9.776], [-7.868, 0.231, 9.798], [-2.027, -3.948, 9.901], [-9.769, -4.03, 9.853], [-5.732, 1.366, 9.878], [-7.759, 3.841, 11.525], [-4.352, -6.762, 11.741], [-3.67, -1.332, 11.737], [-7.712, -6.328, 11.962], [-2.027, -2.851, 12.106], [-9.662, -2.885, 12.096], [-6.455, -3.479, 12.167], [-8.122, -0.057, 12.131], [-2.07, 1.252, 12.184], [-5.117, 1.874, 12.224], [-3.495, -4.585, 12.574], [-10.703, -5.052, 12.563], [-4.2, -8.726, 13.148], [-5.95, 3.892, 13.312], [-2.281, -6.457, 13.331], [-8.52, -4.538, 13.469], [-4.632, -2.689, 13.493], [-7.131, -8.151, 13.433], [-5.776, -5.445, 13.409], [-7.503, -1.919, 13.592], [-3.747, 0.155, 13.516], [-0.854, -0.519, 13.601], [-6.663, 0.998, 13.754], [-7.815, 2.906, 14.906], [-2.676, -1.774, 14.963], [-5.665, -0.849, 15.064], [-3.66, -4.507, 15.119], [-9.584, -2.679, 15.063], [-4.712, -7.198, 15.056], [-8.634, 0.164, 15.106], [-1.84, 1.197, 15.077], [-6.593, -3.626, 15.158], [-7.668, -6.313, 15.123], [-10.605, -5.402, 15.148], [-4.793, 1.998, 15.147], [-4.656, -2.644, 16.589], [-2.694, -6.34, 16.534], [-3.756, -9.065, 16.528], [-8.664, -4.474, 16.581], [-3.736, 0.129, 16.57], [-5.716, 3.844, 16.587], [-5.643, -5.43, 16.602], [-6.718, -8.162, 16.587], [-1.761, -3.54, 16.627], [-0.816, -0.777, 16.571], [-7.613, -1.734, 16.634], [-6.706, 1.072, 16.634], [-10.618, -5.387, 18.078], [-7.663, -6.313, 18.085], [-4.699, -7.261, 18.09], [-7.658, 2.926, 18.075], [-4.727, 1.978, 18.086], [-1.775, 1.073, 18.063], [-8.624, 0.133, 18.108], [-5.682, -0.786, 18.072], [-2.745, -1.701, 18.092], [-9.615, -2.628, 18.086], [-6.656, -3.566, 18.098], [-3.707, -4.492, 18.097], [-5.691, 3.844, 19.571], [-6.677, -8.17, 19.563], [-3.735, -9.095, 19.587], [-6.674, 1.06, 19.575], [-3.737, 0.138, 19.572], [-0.795, -0.773, 19.544], [-7.647, -1.716, 19.617], [-4.714, -2.636, 19.589], [-1.78, -3.56, 19.622], [-8.639, -4.476, 19.573], [-5.69, -5.403, 19.596], [-2.75, -6.336, 19.57], [-10.583, -5.407, 21.076], [-7.646, -6.316, 21.073], [-4.71, -7.246, 21.09], [-7.644, 2.906, 21.044], [-4.704, 1.988, 21.077], [-1.792, 1.08, 21.056], [-8.634, 0.126, 21.105], [-5.686, -0.799, 21.085], [-2.77, -1.709, 21.103], [-9.6, -2.626, 21.086], [-6.672, -3.55, 21.108], [-3.74, -4.474, 21.096]]}, "structure_relaxed_in_r2scan": {"lattice_angstrom": [[-7.841, 5.545, 0.0], [-3.921, -11.089, 0.0], [-0.283, -0.321, 41.071]], "species": ["Rh", "Rh", "Rh", "Rh", "Rh", "Rh", "Rh", "Rh", "Rh", "Rh", "Rh", "Rh", "Ga", "Ga", "Ga", "Ga", "Ga", "Ga", "Ga", "Ga", "Ga", "Ga", "Ga", "Ga", "Rh", "Rh", "Rh", "Rh", "Rh", "Rh", "Rh", "Rh", "Rh", "Rh", "Rh", "Si", "Si", "Si", "Rh", "Ge", "Si", "Ge", "Ge", "Ge", "Si", "Ge", "Rh", "Rh", "Ge", "Si", "Si", "Si", "Ge", "Ge", "Si", "Si", "Ge", "Ge", "Ge", "Si", "Si", "Ge", "Ge", "Si", "Ge", "Ge", "Si", "Si", "Si", "Si", "Si", "Ge", "Si", "Ge", "Si", "Ge", "Ge", "Ge", "Si", "Si", "Si", "Si", "Si", "Ge", "Ge", "Ge", "Ge", "Ge", "Si", "Si", "Si", "Si", "Si", "Ge", "Ge", "Ge", "Ge", "Ge", "Si", "Si", "Si", "Si", "Si", "Ge", "Ge", "Ge", "Ge", "Ge", "Si", "Si", "Si", "Si", "Si", "Ge", "Ge", "Ge", "Ge", "Ge", "Si", "Si", "Si", "Si", "Si", "Ge", "Ge", "Ge", "Ge", "Ge", "Si", "Si", "Si", "Si", "Si", "Ge", "Ge", "Ge", "Ge", "Ge", "Si", "Si", "Si", "Si", "Si", "Ge", "Ge", "Ge", "Ge", "Ge", "Ge", "Ge", "Ge", "Si", "Si", "Si", "Ge", "Ge", "Si", "Si", "Si", "Si", "Si", "Ge", "Ge", "Si", "Si", "Ge", "Ge", "Ge", "Ge", "Ge", "Si", "Ge", "Rh", "Si", "Si", "Ge", "Si", "Si", "Si", "Si", "Rh", "Rh", "Rh", "Rh", "Rh", "Rh", "Rh", "Rh", "Rh", "Rh", "Rh", "Ga", "Ga", "Ga", "Ga", "Ga", "Ga", "Ga", "Ga", "Ga", "Ga", "Ga", "Ga", "Rh", "Rh", "Rh", "Rh", "Rh", "Rh", "Rh", "Rh", "Rh", "Rh", "Rh", "Rh", "Ga", "Ga", "Ga", "Ga", "Ga", "Ga", "Ga", "Ga", "Ga", "Ga", "Ga", "Ga", "Rh", "Rh", "Rh", "Rh", "Rh", "Rh", "Rh", "Rh", "Rh", "Rh", "Rh", "Rh", "Ga", "Ga", "Ga", "Ga", "Ga", "Ga", "Ga", "Ga", "Ga", "Ga", "Ga", "Ga"], "cartesian_positions_angstrom": [[-0.513, -0.459, -18.615], [-9.312, -6.949, -18.547], [-2.472, -6.018, -18.521], [-6.392, -7.86, -18.547], [-3.442, 0.446, -18.544], [-6.345, 1.342, -18.515], [-1.485, -3.266, -18.502], [-4.425, -2.32, -18.484], [-7.373, -1.382, -18.471], [-3.439, -8.786, -18.479], [-5.396, -5.092, -18.492], [-8.334, -4.162, -18.458], [-7.352, 3.197, -17.178], [-5.408, -9.679, -17.087], [-9.352, -2.357, -17.008], [-7.332, -6.013, -17.047], [-3.42, -4.165, -16.991], [-4.449, -6.968, -16.996], [-6.356, -3.232, -16.979], [-2.502, -1.425, -16.939], [-10.269, -5.002, -16.955], [-5.503, -0.375, -16.838], [-4.534, 2.275, -16.85], [-8.281, 0.474, -16.822], [-0.441, -0.512, -15.702], [-3.323, 0.524, -15.607], [-9.322, -6.842, -15.541], [-1.492, -3.232, -15.515], [-2.538, -6.168, -15.466], [-6.445, -7.728, -15.458], [-7.526, -1.525, -15.461], [-4.524, -2.214, -15.426], [-5.222, -5.069, -15.408], [-3.828, -8.818, -15.23], [-8.019, -4.306, -15.258], [-7.275, 3.175, -14.66], [-9.494, -2.653, -14.271], [-4.446, -6.842, -14.111], [-5.477, 1.572, -14.055], [-3.258, -4.168, -14.027], [-7.561, -6.251, -14.045], [-10.442, -5.119, -13.977], [-6.245, -3.23, -13.977], [-5.726, -9.73, -13.805], [-4.35, -0.47, -13.76], [-7.393, 0.08, -13.655], [-2.029, -1.177, -13.46], [-7.898, 2.314, -12.754], [-7.853, 4.708, -12.087], [-2.327, -3.181, -12.04], [-5.713, 2.505, -11.936], [-9.739, -2.58, -11.883], [-7.803, -7.01, -11.777], [-4.031, -7.044, -11.75], [-5.916, -8.513, -11.683], [-5.943, -2.683, -11.668], [-3.894, -1.412, -11.589], [-7.817, -1.214, -11.571], [-9.758, -4.098, -9.939], [-7.858, -5.564, -9.844], [-11.726, -5.482, -9.848], [-5.909, -4.183, -9.81], [-1.997, -4.184, -9.838], [-3.97, -5.571, -9.852], [-5.823, 1.413, -9.787], [-1.972, 1.331, -9.692], [-3.914, -0.026, -9.673], [-7.814, 0.104, -9.656], [-9.789, -2.768, -7.904], [-1.971, -2.76, -7.886], [-5.901, -2.797, -7.832], [-7.824, 4.157, -7.906], [-5.854, 2.796, -7.842], [-7.84, -6.9, -7.841], [-5.889, -8.299, -7.811], [-3.92, -6.937, -7.868], [-7.84, -1.381, -7.793], [-3.943, -1.425, -7.77], [-3.925, 0.005, -5.858], [-7.847, -5.533, -5.876], [0.0, -0.01, -5.911], [-3.91, -5.549, -5.897], [-7.837, 0.008, -5.857], [-5.88, -4.172, -5.873], [-5.88, 1.395, -5.885], [-1.952, -4.15, -5.904], [-1.959, 1.383, -5.873], [-9.81, -4.148, -5.913], [-5.881, -8.317, -3.921], [-5.881, -2.772, -3.921], [-9.802, -2.772, -3.921], [-1.96, -2.772, -3.921], [-5.881, 2.772, -3.921], [-3.921, -1.386, -3.921], [-7.841, -6.931, -3.921], [-7.841, 4.158, -3.921], [-3.921, -6.931, -3.921], [-7.841, -1.386, -3.921], [-3.921, -5.545, -1.96], [-3.921, 0.0, -1.96], [-7.841, 0.0, -1.96], [-11.762, -5.545, -1.96], [-7.841, -5.545, -1.96], [-1.96, 1.386, -1.96], [-5.881, -4.158, -1.96], [-9.802, -4.158, -1.96], [-1.96, -4.158, -1.96], [-5.881, 1.386, -1.96], [-1.96, -2.772, 0.0], [-5.881, -8.317, 0.0], [-5.881, 2.772, 0.0], [-9.802, -2.772, 0.0], [-5.881, -2.772, 0.0], [-3.921, -6.931, 0.0], [-3.921, -1.386, 0.0], [-7.841, -1.386, 0.0], [-7.841, 4.158, 0.0], [-7.841, -6.931, 0.0], [-11.762, -5.545, 1.96], [-3.921, -5.545, 1.96], [-7.841, -5.545, 1.96], [-7.841, 0.0, 1.96], [-3.921, 0.0, 1.96], [-1.96, -4.158, 1.96], [-1.96, 1.386, 1.96], [-5.881, 1.386, 1.96], [-9.802, -4.158, 1.96], [-5.881, -4.158, 1.96], [-9.802, -2.772, 3.921], [-1.96, -2.772, 3.921], [-5.881, -2.772, 3.921], [-5.881, 2.772, 3.921], [-5.881, -8.317, 3.921], [-7.841, 4.158, 3.921], [-3.921, -6.931, 3.921], [-7.841, -6.931, 3.921], [-7.841, -1.386, 3.921], [-3.921, -1.386, 3.921], [-7.838, 0.013, 5.878], [0.018, 0.01, 5.876], [-3.922, 0.018, 5.842], [-7.843, -5.557, 5.882], [-3.942, -5.538, 5.884], [-9.79, -4.138, 5.9], [-1.958, -4.164, 5.89], [-5.911, -4.158, 5.885], [-5.878, 1.386, 5.882], [-1.951, 1.394, 5.921], [-3.948, -1.469, 7.688], [-7.775, 4.145, 7.807], [-7.832, -6.968, 7.832], [-1.95, -2.737, 7.822], [-5.947, -2.754, 7.837], [-9.804, -2.678, 7.829], [-3.957, -6.904, 7.859], [-7.849, -1.296, 7.886], [-5.84, 2.738, 7.867], [-5.875, -8.362, 7.952], [-3.96, -0.213, 9.655], [-7.88, -5.51, 9.714], [-7.674, 5.519, 9.778], [-1.949, 1.119, 9.812], [-5.978, -4.08, 9.832], [-3.979, -5.439, 9.769], [-7.876, 0.231, 9.784], [-2.039, -3.941, 9.896], [-9.752, -3.982, 9.826], [-5.736, 1.403, 9.883], [-7.707, 3.796, 11.533], [-4.368, -6.728, 11.763], [-3.741, -1.339, 11.714], [-7.694, -6.347, 11.957], [-2.048, -2.768, 12.068], [-9.704, -2.937, 12.102], [-6.478, -3.502, 12.184], [-8.106, -0.147, 12.114], [-2.056, 1.257, 12.206], [-5.13, 1.894, 12.235], [-3.446, -4.566, 12.583], [-10.722, -5.095, 12.538], [-4.184, -8.736, 13.192], [-5.961, 3.88, 13.398], [-2.28, -6.501, 13.295], [-8.52, -4.56, 13.438], [-4.657, -2.682, 13.463], [-7.144, -8.176, 13.431], [-5.833, -5.492, 13.432], [-7.496, -1.928, 13.628], [-3.763, 0.155, 13.49], [-0.892, -0.522, 13.567], [-6.666, 0.96, 13.742], [-7.834, 2.871, 14.879], [-2.68, -1.788, 14.926], [-5.654, -0.876, 15.05], [-3.619, -4.518, 15.072], [-9.579, -2.685, 15.038], [-4.713, -7.185, 15.053], [-8.657, 0.156, 15.057], [-1.845, 1.204, 15.054], [-6.582, -3.66, 15.128], [-7.688, -6.319, 15.106], [-10.638, -5.373, 15.116], [-4.806, 1.993, 15.127], [-4.627, -2.665, 16.557], [-2.672, -6.344, 16.533], [-3.766, -9.054, 16.514], [-8.671, -4.475, 16.564], [-3.732, 0.118, 16.539], [-5.75, 3.85, 16.543], [-5.654, -5.438, 16.59], [-6.762, -8.174, 16.578], [-1.723, -3.545, 16.616], [-0.822, -0.766, 16.541], [-7.589, -1.745, 16.624], [-6.665, 1.048, 16.628], [-10.619, -5.382, 18.051], [-7.672, -6.316, 18.06], [-4.703, -7.264, 18.065], [-7.651, 2.918, 18.042], [-4.73, 1.972, 18.064], [-1.777, 1.074, 18.033], [-8.614, 0.119, 18.08], [-5.669, -0.81, 18.06], [-2.736, -1.716, 18.062], [-9.609, -2.634, 18.068], [-6.649, -3.57, 18.081], [-3.693, -4.506, 18.061], [-5.697, 3.838, 19.537], [-6.682, -8.18, 19.548], [-3.732, -9.104, 19.573], [-6.663, 1.054, 19.568], [-3.732, 0.128, 19.543], [-0.793, -0.782, 19.518], [-7.64, -1.718, 19.61], [-4.689, -2.65, 19.572], [-1.757, -3.569, 19.599], [-8.632, -4.485, 19.583], [-5.691, -5.41, 19.575], [-2.751, -6.338, 19.563], [-10.582, -5.409, 21.071], [-7.652, -6.327, 21.055], [-4.713, -7.26, 21.071], [-7.639, 2.896, 21.033], [-4.712, 1.973, 21.066], [-1.787, 1.063, 21.031], [-8.622, 0.128, 21.098], [-5.676, -0.808, 21.074], [-2.751, -1.723, 21.08], [-9.601, -2.636, 21.078], [-6.662, -3.557, 21.094], [-3.727, -4.486, 21.076]]}}, {"contact_face": "(100)", "contact_strains_percent": [6.6, 0.5], "area_angstrom2": 87.0, "formula": "Ga36Ge52Rh45Si53", "electron_barrier_eV": 0.76, "hole_barrier_eV": 0.27, "interface_energy_J_per_m2": 0.35, "k_mesh": [4, 4, 1], "largest_force_eV_per_angstrom": 0.106, "relaxation_settled": true, "thickest_mixed_layer_angstrom": 0.0, "contact_atoms": 81, "contact_atoms_over_3.6_angstrom_from_the_semiconductors": 45, "structure_from_the_learned_potential": {"lattice_angstrom": [[7.841, 5.545, 0.0], [-7.841, 5.545, 0.0], [-2.177, -3.048, 38.462]], "species": ["Rh", "Rh", "Rh", "Rh", "Rh", "Rh", "Rh", "Rh", "Rh", "Ga", "Ga", "Ga", "Ga", "Ga", "Ga", "Ga", "Ga", "Ga", "Rh", "Rh", "Rh", "Rh", "Rh", "Rh", "Rh", "Rh", "Rh", "Si", "Si", "Ge", "Si", "Si", "Ge", "Ge", "Ge", "Ge", "Ge", "Ge", "Si", "Ge", "Si", "Si", "Si", "Si", "Si", "Ge", "Ge", "Si", "Si", "Ge", "Ge", "Si", "Si", "Si", "Si", "Ge", "Ge", "Ge", "Ge", "Si", "Si", "Si", "Si", "Ge", "Ge", "Ge", "Ge", "Si", "Si", "Si", "Si", "Ge", "Ge", "Ge", "Ge", "Si", "Si", "Si", "Si", "Ge", "Ge", "Ge", "Ge", "Si", "Si", "Si", "Si", "Ge", "Ge", "Ge", "Ge", "Si", "Si", "Si", "Si", "Ge", "Ge", "Ge", "Ge", "Si", "Si", "Si", "Si", "Ge", "Ge", "Ge", "Ge", "Ge", "Ge", "Si", "Si", "Ge", "Si", "Ge", "Si", "Si", "Si", "Si", "Ge", "Ge", "Ge", "Ge", "Si", "Ge", "Ge", "Ge", "Si", "Ge", "Si", "Si", "Si", "Si", "Rh", "Rh", "Rh", "Rh", "Rh", "Rh", "Rh", "Rh", "Rh", "Ga", "Ga", "Ga", "Ga", "Ga", "Ga", "Ga", "Ga", "Ga", "Rh", "Rh", "Rh", "Rh", "Rh", "Rh", "Rh", "Rh", "Rh", "Ga", "Ga", "Ga", "Ga", "Ga", "Ga", "Ga", "Ga", "Ga", "Rh", "Rh", "Rh", "Rh", "Rh", "Rh", "Rh", "Rh", "Rh", "Ga", "Ga", "Ga", "Ga", "Ga", "Ga", "Ga", "Ga", "Ga"], "cartesian_positions_angstrom": [[-1.034, 6.2, -16.421], [-5.371, 5.621, -16.376], [0.683, 8.672, -16.373], [-2.744, 3.75, -16.347], [3.324, 6.811, -16.344], [1.618, 4.344, -16.319], [-3.648, 8.08, -16.334], [-0.123, 1.878, -16.326], [5.942, 4.985, -16.316], [5.616, 7.166, -14.992], [0.187, 10.801, -14.956], [-1.54, 8.31, -14.947], [1.146, 6.641, -14.947], [-0.486, 4.086, -14.925], [2.054, 2.258, -14.904], [-3.232, 5.754, -14.912], [3.779, 4.591, -14.872], [2.941, 8.928, -13.926], [-1.052, 6.192, -13.502], [-5.763, 5.735, -13.456], [3.805, 6.621, -13.4], [0.417, 8.695, -13.36], [-2.398, 3.599, -13.32], [1.603, 4.83, -13.289], [-3.618, 7.615, -13.262], [0.091, 2.259, -13.191], [5.802, 4.587, -13.166], [1.708, 7.031, -12.308], [5.834, 7.003, -12.231], [-3.681, 5.317, -12.149], [2.137, 2.295, -12.074], [-1.58, 8.036, -12.052], [0.132, 10.795, -12.05], [3.698, 4.458, -11.924], [-0.407, 4.353, -11.903], [1.897, 6.774, -9.882], [5.816, 6.822, -9.812], [-1.845, 7.096, -9.795], [-3.843, 5.755, -9.793], [2.014, 1.545, -9.756], [-0.104, 5.444, -9.753], [3.868, 5.42, -9.719], [0.071, 0.139, -9.714], [1.968, 8.293, -7.976], [-2.005, 2.744, -7.904], [-3.916, 4.178, -7.947], [0.057, 9.72, -7.852], [-1.91, 8.368, -7.801], [1.957, 2.814, -7.772], [-0.048, 4.117, -7.793], [3.93, 4.132, -7.745], [-3.921, 5.519, -5.918], [0.009, 0.004, -5.881], [-0.001, 5.553, -5.874], [3.918, 5.571, -5.851], [1.963, 6.96, -5.931], [-1.958, 6.926, -5.88], [5.879, 6.938, -5.899], [-5.873, 6.916, -5.864], [-1.96, 8.317, -3.921], [1.96, 2.772, -3.921], [1.96, 8.317, -3.921], [-1.96, 2.772, -3.921], [-3.921, 4.158, -3.921], [0.0, 9.703, -3.921], [0.0, 4.158, -3.921], [3.921, 4.158, -3.921], [0.0, 0.0, -1.96], [3.921, 5.545, -1.96], [-3.921, 5.545, -1.96], [0.0, 5.545, -1.96], [-1.96, 6.931, -1.96], [-5.881, 6.931, -1.96], [1.96, 6.931, -1.96], [5.881, 6.931, -1.96], [1.96, 2.772, 0.0], [-1.96, 2.772, 0.0], [-1.96, 8.317, 0.0], [1.96, 8.317, 0.0], [0.0, 9.703, 0.0], [3.921, 4.158, 0.0], [-3.921, 4.158, 0.0], [0.0, 4.158, 0.0], [3.921, 5.545, 1.96], [0.0, 5.545, 1.96], [-7.841, 5.545, 1.96], [-3.921, 5.545, 1.96], [-5.881, 6.931, 1.96], [5.881, 6.931, 1.96], [-1.96, 6.931, 1.96], [1.96, 6.931, 1.96], [-1.96, 2.772, 3.921], [1.96, 8.317, 3.921], [1.96, 2.772, 3.921], [-1.96, 8.317, 3.921], [3.921, 4.158, 3.921], [0.0, 4.158, 3.921], [0.0, 9.703, 3.921], [-3.921, 4.158, 3.921], [-0.001, 5.508, 5.937], [-3.914, 5.556, 5.876], [3.918, 5.548, 5.875], [-0.018, 0.024, 5.851], [5.877, 6.967, 5.932], [1.958, 6.918, 5.872], [-5.898, 6.929, 5.892], [-1.948, 6.912, 5.863], [-0.001, 9.672, 7.744], [3.851, 4.077, 7.768], [2.009, 8.38, 7.771], [-1.964, 8.34, 7.78], [-3.868, 4.184, 7.845], [1.887, 2.729, 7.894], [-0.0, 4.187, 7.991], [-1.961, 2.757, 7.98], [3.764, 5.41, 9.71], [-0.07, 10.96, 9.72], [-3.862, 5.68, 9.715], [2.079, 7.126, 9.762], [-1.892, 7.058, 9.762], [-5.962, 6.824, 9.808], [5.763, 6.717, 9.821], [0.118, 5.746, 9.884], [3.512, 4.315, 11.87], [-0.26, 10.022, 11.933], [-0.954, 3.478, 12.007], [2.332, 8.113, 12.013], [-3.849, 5.317, 12.062], [-1.791, 7.811, 12.067], [0.511, 5.563, 12.223], [5.436, 6.93, 12.219], [1.881, 1.476, 12.223], [-6.024, 4.652, 13.188], [-3.828, 7.796, 13.199], [0.286, 7.673, 13.26], [1.482, 3.634, 13.274], [5.503, 4.835, 13.291], [-3.523, 3.171, 13.295], [-1.784, 5.667, 13.397], [-0.2, 1.24, 13.39], [2.817, 6.206, 13.427], [-0.988, 3.44, 14.774], [-0.162, 10.234, 14.875], [-1.869, 7.789, 14.892], [3.414, 4.108, 14.913], [5.047, 6.638, 14.933], [-3.717, 5.313, 14.928], [0.723, 5.833, 14.942], [2.4, 8.346, 14.932], [1.692, 1.619, 14.968], [-5.799, 5.006, 16.303], [5.549, 4.368, 16.313], [-4.052, 7.462, 16.316], [0.254, 8.119, 16.294], [-3.191, 3.151, 16.312], [1.153, 3.774, 16.336], [-1.41, 5.569, 16.332], [-0.625, 1.344, 16.352], [2.896, 6.224, 16.388], [1.584, 1.615, 17.794], [3.342, 4.076, 17.784], [5.078, 6.539, 17.797], [-3.611, 5.316, 17.781], [-1.879, 7.763, 17.776], [-0.144, 10.256, 17.778], [-1.02, 3.46, 17.779], [0.723, 5.932, 17.809], [2.469, 8.392, 17.78], [-4.07, 7.474, 19.227], [5.511, 4.383, 19.229], [-0.592, 1.298, 19.248], [-1.436, 5.631, 19.215], [0.305, 8.088, 19.191], [-5.801, 5.01, 19.215], [1.154, 3.762, 19.223], [2.892, 6.226, 19.243], [-3.205, 3.168, 19.192], [1.59, 1.635, 20.683], [3.323, 4.086, 20.668], [5.074, 6.541, 20.676], [-3.626, 5.318, 20.659], [-1.869, 7.773, 20.657], [-0.134, 10.23, 20.663], [-1.008, 3.472, 20.67], [0.726, 5.929, 20.785], [2.451, 8.388, 20.67]]}, "structure_relaxed_in_r2scan": {"lattice_angstrom": [[7.841, 5.545, 0.0], [-7.841, 5.545, 0.0], [-2.182, -3.055, 38.429]], "species": ["Rh", "Rh", "Rh", "Rh", "Rh", "Rh", "Rh", "Rh", "Rh", "Ga", "Ga", "Ga", "Ga", "Ga", "Ga", "Ga", "Ga", "Ga", "Rh", "Rh", "Rh", "Rh", "Rh", "Rh", "Rh", "Rh", "Rh", "Si", "Si", "Ge", "Si", "Si", "Ge", "Ge", "Ge", "Ge", "Ge", "Ge", "Si", "Ge", "Si", "Si", "Si", "Si", "Si", "Ge", "Ge", "Si", "Si", "Ge", "Ge", "Si", "Si", "Si", "Si", "Ge", "Ge", "Ge", "Ge", "Si", "Si", "Si", "Si", "Ge", "Ge", "Ge", "Ge", "Si", "Si", "Si", "Si", "Ge", "Ge", "Ge", "Ge", "Si", "Si", "Si", "Si", "Ge", "Ge", "Ge", "Ge", "Si", "Si", "Si", "Si", "Ge", "Ge", "Ge", "Ge", "Si", "Si", "Si", "Si", "Ge", "Ge", "Ge", "Ge", "Si", "Si", "Si", "Si", "Ge", "Ge", "Ge", "Ge", "Ge", "Ge", "Si", "Si", "Ge", "Si", "Ge", "Si", "Si", "Si", "Si", "Ge", "Ge", "Ge", "Ge", "Si", "Ge", "Ge", "Ge", "Si", "Ge", "Si", "Si", "Si", "Si", "Rh", "Rh", "Rh", "Rh", "Rh", "Rh", "Rh", "Rh", "Rh", "Ga", "Ga", "Ga", "Ga", "Ga", "Ga", "Ga", "Ga", "Ga", "Rh", "Rh", "Rh", "Rh", "Rh", "Rh", "Rh", "Rh", "Rh", "Ga", "Ga", "Ga", "Ga", "Ga", "Ga", "Ga", "Ga", "Ga", "Rh", "Rh", "Rh", "Rh", "Rh", "Rh", "Rh", "Rh", "Rh", "Ga", "Ga", "Ga", "Ga", "Ga", "Ga", "Ga", "Ga", "Ga"], "cartesian_positions_angstrom": [[-1.016, 6.205, -16.394], [-5.391, 5.659, -16.369], [0.643, 8.711, -16.349], [-2.676, 3.722, -16.337], [3.361, 6.776, -16.344], [1.597, 4.374, -16.296], [-3.622, 8.055, -16.306], [-0.103, 1.88, -16.313], [5.922, 4.983, -16.304], [5.652, 7.145, -14.937], [0.152, 10.81, -14.906], [-1.538, 8.29, -14.907], [1.175, 6.694, -14.915], [-0.48, 4.096, -14.895], [2.075, 2.281, -14.866], [-3.246, 5.707, -14.877], [3.754, 4.585, -14.84], [2.936, 8.945, -13.78], [-1.042, 6.186, -13.489], [-5.77, 5.739, -13.45], [3.807, 6.636, -13.385], [0.416, 8.695, -13.327], [-2.4, 3.609, -13.315], [1.577, 4.861, -13.291], [-3.593, 7.586, -13.253], [0.083, 2.268, -13.203], [5.793, 4.569, -13.208], [1.701, 7.031, -12.262], [5.82, 7.048, -12.195], [-3.668, 5.328, -12.126], [2.146, 2.323, -12.085], [-1.578, 8.039, -12.044], [0.098, 10.811, -12.058], [3.688, 4.426, -11.95], [-0.399, 4.345, -11.893], [1.901, 6.771, -9.853], [5.81, 6.822, -9.789], [-1.849, 7.098, -9.791], [-3.855, 5.751, -9.77], [2.002, 1.549, -9.768], [-0.102, 5.432, -9.733], [3.867, 5.404, -9.729], [0.058, 0.13, -9.703], [1.962, 8.293, -7.95], [-2.007, 2.746, -7.882], [-3.92, 4.171, -7.93], [0.052, 9.714, -7.845], [-1.916, 8.37, -7.792], [1.958, 2.81, -7.772], [-0.048, 4.105, -7.776], [3.925, 4.126, -7.75], [-3.924, 5.527, -5.913], [0.01, 0.006, -5.88], [-0.004, 5.552, -5.871], [3.919, 5.562, -5.855], [1.964, 6.95, -5.922], [-1.96, 6.927, -5.878], [5.874, 6.931, -5.894], [-5.877, 6.918, -5.866], [-1.96, 8.317, -3.921], [1.96, 2.772, -3.921], [1.96, 8.317, -3.921], [-1.96, 2.772, -3.921], [-3.921, 4.158, -3.921], [0.0, 9.703, -3.921], [0.0, 4.158, -3.921], [3.921, 4.158, -3.921], [0.0, 0.0, -1.96], [3.921, 5.545, -1.96], [-3.921, 5.545, -1.96], [0.0, 5.545, -1.96], [-1.96, 6.931, -1.96], [-5.881, 6.931, -1.96], [1.96, 6.931, -1.96], [5.881, 6.931, -1.96], [1.96, 2.772, 0.0], [-1.96, 2.772, 0.0], [-1.96, 8.317, 0.0], [1.96, 8.317, 0.0], [0.0, 9.703, 0.0], [3.921, 4.158, 0.0], [-3.921, 4.158, 0.0], [0.0, 4.158, 0.0], [3.921, 5.545, 1.96], [0.0, 5.545, 1.96], [-7.841, 5.545, 1.96], [-3.921, 5.545, 1.96], [-5.881, 6.931, 1.96], [5.881, 6.931, 1.96], [-1.96, 6.931, 1.96], [1.96, 6.931, 1.96], [-1.96, 2.772, 3.921], [1.96, 8.317, 3.921], [1.96, 2.772, 3.921], [-1.96, 8.317, 3.921], [3.921, 4.158, 3.921], [0.0, 4.158, 3.921], [0.0, 9.703, 3.921], [-3.921, 4.158, 3.921], [-0.005, 5.52, 5.93], [-3.91, 5.561, 5.874], [3.919, 5.551, 5.87], [-0.012, 0.018, 5.854], [5.883, 6.96, 5.927], [1.959, 6.922, 5.874], [-5.9, 6.926, 5.888], [-1.952, 6.92, 5.866], [-0.003, 9.672, 7.752], [3.858, 4.076, 7.755], [2.009, 8.39, 7.766], [-1.961, 8.344, 7.782], [-3.868, 4.187, 7.838], [1.893, 2.739, 7.873], [0.007, 4.197, 7.984], [-1.962, 2.761, 7.961], [3.769, 5.4, 9.699], [-0.072, 10.957, 9.731], [-3.862, 5.686, 9.704], [2.087, 7.142, 9.764], [-1.896, 7.083, 9.783], [-5.965, 6.831, 9.792], [5.767, 6.728, 9.815], [0.109, 5.755, 9.879], [3.492, 4.278, 11.86], [-0.245, 10.02, 11.965], [-0.952, 3.475, 11.97], [2.351, 8.137, 12.011], [-3.826, 5.291, 12.056], [-1.796, 7.869, 12.093], [0.536, 5.583, 12.22], [5.41, 6.9, 12.217], [1.859, 1.506, 12.197], [-5.987, 4.663, 13.232], [-3.859, 7.765, 13.233], [0.326, 7.69, 13.257], [1.46, 3.635, 13.29], [5.46, 4.812, 13.294], [-3.507, 3.159, 13.302], [-1.757, 5.688, 13.386], [-0.216, 1.211, 13.364], [2.814, 6.188, 13.391], [-0.99, 3.438, 14.728], [-0.184, 10.208, 14.852], [-1.845, 7.804, 14.864], [3.405, 4.112, 14.89], [5.066, 6.657, 14.903], [-3.736, 5.311, 14.881], [0.705, 5.812, 14.905], [2.407, 8.328, 14.903], [1.708, 1.597, 14.927], [-5.827, 4.997, 16.297], [5.526, 4.388, 16.292], [-4.021, 7.457, 16.291], [0.287, 8.081, 16.277], [-3.185, 3.171, 16.294], [1.166, 3.76, 16.303], [-1.433, 5.591, 16.328], [-0.59, 1.317, 16.34], [2.902, 6.231, 16.36], [1.595, 1.607, 17.771], [3.336, 4.069, 17.759], [5.085, 6.551, 17.765], [-3.624, 5.312, 17.758], [-1.872, 7.766, 17.75], [-0.143, 10.239, 17.757], [-1.011, 3.458, 17.737], [0.718, 5.914, 17.788], [2.479, 8.392, 17.764], [-4.065, 7.464, 19.205], [5.516, 4.39, 19.194], [-0.588, 1.306, 19.243], [-1.44, 5.626, 19.212], [0.305, 8.07, 19.177], [-5.797, 4.996, 19.219], [1.159, 3.767, 19.196], [2.886, 6.229, 19.225], [-3.189, 3.156, 19.176], [1.588, 1.614, 20.675], [3.339, 4.07, 20.652], [5.081, 6.537, 20.656], [-3.63, 5.309, 20.651], [-1.886, 7.784, 20.645], [-0.135, 10.243, 20.659], [-1.001, 3.488, 20.67], [0.725, 5.924, 20.818], [2.453, 8.367, 20.678]]}}, {"contact_face": "(100)", "contact_strains_percent": [6.6, 0.5], "area_angstrom2": 87.0, "formula": "Ga36Ge52Rh46Si54", "electron_barrier_eV": 0.77, "hole_barrier_eV": 0.26, "interface_energy_J_per_m2": 0.5, "k_mesh": [4, 2, 1], "largest_force_eV_per_angstrom": 0.078, "relaxation_settled": true, "thickest_mixed_layer_angstrom": 0.7, "contact_atoms": 82, "contact_atoms_over_3.6_angstrom_from_the_semiconductors": 46, "structure_from_the_learned_potential": {"lattice_angstrom": [[3.921, 5.545, 0.0], [-11.762, 5.545, 0.0], [-4.415, 2.026, 38.825]], "species": ["Rh", "Rh", "Rh", "Rh", "Rh", "Rh", "Rh", "Rh", "Rh", "Ga", "Ga", "Ga", "Ga", "Ga", "Ga", "Ga", "Ga", "Ga", "Rh", "Rh", "Rh", "Rh", "Rh", "Rh", "Rh", "Rh", "Rh", "Si", "Si", "Ge", "Ge", "Si", "Ge", "Si", "Si", "Ge", "Ge", "Ge", "Si", "Si", "Si", "Ge", "Ge", "Si", "Si", "Ge", "Si", "Si", "Ge", "Ge", "Si", "Ge", "Si", "Si", "Si", "Si", "Ge", "Ge", "Ge", "Ge", "Si", "Si", "Si", "Si", "Ge", "Ge", "Ge", "Ge", "Si", "Si", "Si", "Si", "Ge", "Ge", "Ge", "Ge", "Si", "Si", "Si", "Si", "Ge", "Ge", "Ge", "Ge", "Si", "Si", "Si", "Si", "Ge", "Ge", "Ge", "Ge", "Si", "Si", "Si", "Si", "Ge", "Ge", "Ge", "Ge", "Si", "Si", "Si", "Si", "Ge", "Ge", "Ge", "Ge", "Ge", "Ge", "Ge", "Si", "Si", "Ge", "Si", "Si", "Si", "Si", "Si", "Ge", "Ge", "Ge", "Si", "Ge", "Si", "Ge", "Rh", "Ge", "Si", "Ge", "Si", "Si", "Si", "Ge", "Rh", "Rh", "Rh", "Rh", "Rh", "Rh", "Rh", "Rh", "Rh", "Ga", "Ga", "Ga", "Ga", "Ga", "Ga", "Ga", "Ga", "Ga", "Rh", "Rh", "Rh", "Rh", "Rh", "Rh", "Rh", "Rh", "Rh", "Ga", "Ga", "Ga", "Ga", "Ga", "Ga", "Ga", "Ga", "Ga", "Rh", "Rh", "Rh", "Rh", "Rh", "Rh", "Rh", "Rh", "Rh", "Ga", "Ga", "Ga", "Ga", "Ga", "Ga", "Ga", "Ga", "Ga"], "cartesian_positions_angstrom": [[-5.679, 7.05, -16.502], [-2.599, 6.41, -16.54], [0.404, 5.884, -16.494], [-6.168, 3.942, -16.43], [-3.053, 3.387, -16.47], [3.416, 5.167, -16.363], [0.026, 2.761, -16.358], [-8.775, 7.622, -16.315], [-9.222, 4.544, -16.292], [-4.318, 5.165, -15.115], [-0.911, 7.701, -15.084], [-1.861, 1.647, -15.055], [-7.343, 5.681, -14.987], [-1.311, 4.621, -15.024], [-10.457, 6.399, -14.907], [-7.032, 8.718, -14.886], [1.828, 3.943, -14.788], [-3.932, 8.394, -14.781], [-5.472, 6.89, -13.669], [-2.547, 6.345, -13.62], [-5.912, 3.932, -13.46], [3.219, 5.761, -13.431], [0.316, 6.016, -13.435], [-0.114, 3.068, -13.329], [-3.141, 3.323, -13.354], [-8.296, 7.059, -13.243], [-5.98, 10.075, -13.114], [-10.461, 6.874, -12.301], [-1.138, 7.685, -12.211], [-7.716, 4.875, -12.113], [-4.334, 5.304, -12.136], [-1.872, 1.768, -12.12], [-1.498, 4.65, -11.928], [1.21, 4.385, -11.906], [-6.413, 8.007, -11.889], [-8.127, 9.667, -11.586], [-9.894, 6.792, -9.867], [-1.753, 7.035, -9.904], [0.079, 5.376, -9.896], [-3.889, 5.821, -9.848], [-7.818, 5.571, -9.805], [-1.927, 1.311, -9.756], [-5.94, 7.082, -9.712], [-7.88, 10.954, -9.581], [-9.851, 8.224, -7.894], [-3.889, 4.279, -7.945], [-1.986, 2.811, -7.903], [-5.801, 2.832, -7.915], [-7.81, 4.157, -7.864], [0.007, 4.117, -7.865], [-5.883, 8.369, -7.747], [-7.904, 9.607, -7.678], [-7.826, 5.538, -5.889], [-3.88, 5.562, -5.902], [-0.048, 0.013, -5.838], [-0.003, 5.535, -5.907], [-5.856, 6.914, -5.856], [-1.926, 6.971, -5.922], [-9.817, 6.895, -5.888], [-1.992, 1.419, -5.91], [-5.881, 8.317, -3.921], [-5.881, 2.772, -3.921], [1.96, 2.772, -3.921], [-1.96, 2.772, -3.921], [-7.841, 4.158, -3.921], [-3.921, 4.158, -3.921], [-7.841, 9.703, -3.921], [0.0, 4.158, -3.921], [-7.841, 5.545, -1.96], [-3.921, 5.545, -1.96], [0.0, 0.0, -1.96], [0.0, 5.545, -1.96], [-5.881, 6.931, -1.96], [-1.96, 6.931, -1.96], [-9.802, 6.931, -1.96], [-1.96, 1.386, -1.96], [-5.881, 8.317, 0.0], [-5.881, 2.772, 0.0], [1.96, 2.772, 0.0], [-1.96, 2.772, 0.0], [-7.841, 4.158, 0.0], [-3.921, 4.158, 0.0], [-7.841, 9.703, 0.0], [0.0, 4.158, 0.0], [-7.841, 5.545, 1.96], [-3.921, 5.545, 1.96], [0.0, 0.0, 1.96], [0.0, 5.545, 1.96], [-5.881, 6.931, 1.96], [-1.96, 6.931, 1.96], [-9.802, 6.931, 1.96], [-1.96, 1.386, 1.96], [-5.881, 8.317, 3.921], [-5.881, 2.772, 3.921], [1.96, 2.772, 3.921], [-1.96, 2.772, 3.921], [-7.841, 4.158, 3.921], [-3.921, 4.158, 3.921], [-7.841, 9.703, 3.921], [0.0, 4.158, 3.921], [-7.867, 5.552, 5.851], [-3.929, 5.597, 5.83], [0.006, -0.009, 5.93], [0.011, 5.509, 5.897], [-5.919, 6.954, 5.913], [-1.931, 6.921, 5.866], [-9.805, 6.959, 5.932], [-1.96, 1.369, 5.894], [-7.854, 4.073, 7.717], [-3.899, 4.203, 7.739], [-0.014, 4.091, 7.856], [-1.918, 8.348, 7.789], [-2.003, 2.766, 7.855], [-7.857, 9.778, 7.981], [-5.933, 8.317, 7.93], [-9.772, 8.319, 7.966], [-7.86, 5.444, 9.61], [-3.8, 5.658, 9.613], [-0.053, 5.557, 9.721], [-5.892, 6.814, 9.82], [-1.89, 7.128, 9.835], [-2.102, 1.477, 9.876], [-0.059, 0.169, 9.948], [-9.7, 6.925, 9.951], [-3.936, 4.38, 11.526], [-7.542, 4.24, 11.615], [-5.616, 2.867, 11.952], [0.034, 4.744, 11.974], [-3.134, 2.141, 12.064], [-8.127, 10.427, 12.187], [-5.974, 7.087, 12.24], [-8.977, 7.355, 12.288], [-0.167, 2.463, 12.652], [-2.777, 6.426, 12.673], [-2.141, 4.013, 13.166], [1.82, 3.685, 13.441], [-4.295, 8.299, 13.421], [-7.667, 5.75, 13.514], [-4.809, 5.311, 13.522], [-7.195, 8.617, 13.568], [-0.539, 6.449, 13.646], [-1.663, 1.08, 13.741], [-10.592, 6.282, 13.723], [-6.038, 3.385, 14.729], [-5.352, 9.877, 15.025], [-3.235, 2.768, 15.077], [-8.338, 10.36, 15.202], [-5.828, 6.858, 15.126], [-8.786, 7.343, 15.186], [-2.699, 5.858, 15.177], [-0.108, 2.326, 15.296], [0.484, 5.137, 15.302], [-3.915, 7.926, 16.432], [-1.5, 4.048, 16.577], [-4.543, 4.736, 16.48], [-0.973, 7.127, 16.565], [-7.498, 5.489, 16.535], [1.71, 3.467, 16.624], [-7.006, 8.564, 16.575], [-10.517, 6.009, 16.664], [-1.837, 1.013, 16.725], [-2.753, 5.978, 17.997], [-3.213, 2.891, 18.04], [0.282, 5.344, 18.092], [-5.681, 6.632, 17.95], [-6.167, 3.524, 17.957], [-8.737, 7.216, 18.061], [-5.226, 9.708, 17.991], [-0.112, 2.281, 18.121], [-8.349, 10.319, 18.105], [-4.431, 4.756, 19.478], [-0.98, 7.175, 19.511], [-1.448, 4.104, 19.538], [-7.415, 5.38, 19.454], [-3.965, 7.844, 19.411], [-10.517, 6.01, 19.528], [-6.995, 8.466, 19.428], [-1.881, 1.062, 19.6], [1.617, 3.553, 19.476], [-2.702, 5.982, 20.984], [-3.18, 2.89, 21.006], [0.299, 5.358, 21.017], [-5.696, 6.618, 20.896], [-6.129, 3.516, 20.925], [-8.789, 7.257, 20.894], [-5.274, 9.709, 20.875], [-0.123, 2.291, 20.992], [-8.366, 10.301, 20.952]]}, "structure_relaxed_in_r2scan": {"lattice_angstrom": [[3.921, 5.545, 0.0], [-11.762, 5.545, 0.0], [-4.396, 1.989, 38.842]], "species": ["Rh", "Rh", "Rh", "Rh", "Rh", "Rh", "Rh", "Rh", "Rh", "Ga", "Ga", "Ga", "Ga", "Ga", "Ga", "Ga", "Ga", "Ga", "Rh", "Rh", "Rh", "Rh", "Rh", "Rh", "Rh", "Rh", "Rh", "Si", "Si", "Ge", "Ge", "Si", "Ge", "Si", "Si", "Ge", "Ge", "Ge", "Si", "Si", "Si", "Ge", "Ge", "Si", "Si", "Ge", "Si", "Si", "Ge", "Ge", "Si", "Ge", "Si", "Si", "Si", "Si", "Ge", "Ge", "Ge", "Ge", "Si", "Si", "Si", "Si", "Ge", "Ge", "Ge", "Ge", "Si", "Si", "Si", "Si", "Ge", "Ge", "Ge", "Ge", "Si", "Si", "Si", "Si", "Ge", "Ge", "Ge", "Ge", "Si", "Si", "Si", "Si", "Ge", "Ge", "Ge", "Ge", "Si", "Si", "Si", "Si", "Ge", "Ge", "Ge", "Ge", "Si", "Si", "Si", "Si", "Ge", "Ge", "Ge", "Ge", "Ge", "Ge", "Ge", "Si", "Si", "Ge", "Si", "Si", "Si", "Si", "Si", "Ge", "Ge", "Ge", "Si", "Ge", "Si", "Ge", "Rh", "Ge", "Si", "Ge", "Si", "Si", "Si", "Ge", "Rh", "Rh", "Rh", "Rh", "Rh", "Rh", "Rh", "Rh", "Rh", "Ga", "Ga", "Ga", "Ga", "Ga", "Ga", "Ga", "Ga", "Ga", "Rh", "Rh", "Rh", "Rh", "Rh", "Rh", "Rh", "Rh", "Rh", "Ga", "Ga", "Ga", "Ga", "Ga", "Ga", "Ga", "Ga", "Ga", "Rh", "Rh", "Rh", "Rh", "Rh", "Rh", "Rh", "Rh", "Rh", "Ga", "Ga", "Ga", "Ga", "Ga", "Ga", "Ga", "Ga", "Ga"], "cartesian_positions_angstrom": [[-5.654, 7.043, -16.495], [-2.585, 6.404, -16.539], [0.411, 5.897, -16.486], [-6.141, 3.921, -16.409], [-3.041, 3.399, -16.492], [3.399, 5.222, -16.363], [0.009, 2.79, -16.377], [-8.767, 7.632, -16.309], [-9.266, 4.571, -16.266], [-4.31, 5.166, -15.087], [-0.901, 7.699, -15.056], [-1.852, 1.657, -15.031], [-7.33, 5.677, -14.97], [-1.3, 4.643, -15.006], [-10.474, 6.452, -14.866], [-7.054, 8.702, -14.861], [1.819, 3.971, -14.773], [-3.967, 8.46, -14.705], [-5.479, 6.897, -13.652], [-2.544, 6.321, -13.599], [-5.886, 3.917, -13.464], [3.205, 5.762, -13.399], [0.307, 6.025, -13.383], [-0.119, 3.06, -13.36], [-3.126, 3.305, -13.398], [-8.294, 6.998, -13.211], [-5.993, 10.073, -13.143], [-10.483, 6.876, -12.277], [-1.159, 7.68, -12.183], [-7.725, 4.816, -12.105], [-4.317, 5.301, -12.13], [-1.865, 1.788, -12.103], [-1.472, 4.621, -11.896], [1.238, 4.352, -11.915], [-6.454, 7.996, -11.871], [-8.109, 9.696, -11.541], [-9.885, 6.781, -9.85], [-1.746, 7.038, -9.871], [0.094, 5.387, -9.883], [-3.883, 5.793, -9.822], [-7.816, 5.54, -9.793], [-1.918, 1.329, -9.735], [-5.941, 7.067, -9.707], [-7.873, 10.97, -9.537], [-9.858, 8.221, -7.884], [-3.889, 4.268, -7.914], [-1.982, 2.812, -7.874], [-5.81, 2.837, -7.886], [-7.822, 4.151, -7.846], [0.006, 4.124, -7.855], [-5.89, 8.36, -7.738], [-7.911, 9.595, -7.666], [-7.83, 5.536, -5.883], [-3.884, 5.565, -5.89], [-0.044, 0.005, -5.833], [0.003, 5.537, -5.901], [-5.861, 6.914, -5.852], [-1.926, 6.968, -5.915], [-9.819, 6.892, -5.888], [-1.985, 1.416, -5.901], [-5.881, 8.317, -3.921], [-5.881, 2.772, -3.921], [1.96, 2.772, -3.921], [-1.96, 2.772, -3.921], [-7.841, 4.158, -3.921], [-3.921, 4.158, -3.921], [-7.841, 9.703, -3.921], [0.0, 4.158, -3.921], [-7.841, 5.545, -1.96], [-3.921, 5.545, -1.96], [0.0, 0.0, -1.96], [0.0, 5.545, -1.96], [-5.881, 6.931, -1.96], [-1.96, 6.931, -1.96], [-9.802, 6.931, -1.96], [-1.96, 1.386, -1.96], [-5.881, 8.317, 0.0], [-5.881, 2.772, 0.0], [1.96, 2.772, 0.0], [-1.96, 2.772, 0.0], [-7.841, 4.158, 0.0], [-3.921, 4.158, 0.0], [-7.841, 9.703, 0.0], [0.0, 4.158, 0.0], [-7.841, 5.545, 1.96], [-3.921, 5.545, 1.96], [0.0, 0.0, 1.96], [0.0, 5.545, 1.96], [-5.881, 6.931, 1.96], [-1.96, 6.931, 1.96], [-9.802, 6.931, 1.96], [-1.96, 1.386, 1.96], [-5.881, 8.317, 3.921], [-5.881, 2.772, 3.921], [1.96, 2.772, 3.921], [-1.96, 2.772, 3.921], [-7.841, 4.158, 3.921], [-3.921, 4.158, 3.921], [-7.841, 9.703, 3.921], [0.0, 4.158, 3.921], [-7.866, 5.553, 5.843], [-3.926, 5.597, 5.82], [0.002, -0.006, 5.916], [0.006, 5.51, 5.892], [-5.917, 6.952, 5.907], [-1.932, 6.924, 5.864], [-9.807, 6.958, 5.926], [-1.963, 1.366, 5.887], [-7.852, 4.079, 7.704], [-3.9, 4.193, 7.711], [-0.026, 4.091, 7.841], [-1.92, 8.352, 7.778], [-2.005, 2.763, 7.833], [-7.865, 9.771, 7.95], [-5.931, 8.33, 7.9], [-9.787, 8.321, 7.942], [-7.864, 5.476, 9.579], [-3.808, 5.675, 9.561], [-0.049, 5.546, 9.71], [-5.885, 6.846, 9.808], [-1.89, 7.122, 9.808], [-2.114, 1.469, 9.853], [-0.073, 0.144, 9.919], [-9.722, 6.939, 9.938], [-3.959, 4.408, 11.47], [-7.514, 4.28, 11.581], [-5.61, 2.886, 11.928], [0.032, 4.76, 11.991], [-3.095, 2.145, 12.046], [-8.157, 10.418, 12.185], [-5.929, 7.107, 12.232], [-9.01, 7.356, 12.286], [-0.182, 2.478, 12.673], [-2.778, 6.454, 12.646], [-2.171, 4.088, 13.054], [1.822, 3.672, 13.454], [-4.264, 8.346, 13.383], [-7.649, 5.796, 13.478], [-4.81, 5.294, 13.497], [-7.178, 8.612, 13.563], [-0.547, 6.53, 13.675], [-1.651, 1.073, 13.734], [-10.595, 6.239, 13.703], [-5.967, 3.309, 14.69], [-5.333, 9.88, 15.006], [-3.193, 2.816, 15.066], [-8.346, 10.334, 15.188], [-5.779, 6.876, 15.108], [-8.801, 7.378, 15.152], [-2.656, 5.8, 15.163], [-0.106, 2.296, 15.293], [0.462, 5.104, 15.261], [-3.832, 7.971, 16.391], [-1.511, 4.0, 16.656], [-4.605, 4.844, 16.462], [-0.886, 7.049, 16.572], [-7.55, 5.567, 16.496], [1.695, 3.451, 16.633], [-6.988, 8.564, 16.563], [-10.538, 6.0, 16.658], [-1.815, 0.974, 16.716], [-2.748, 5.992, 17.978], [-3.215, 2.873, 18.066], [0.298, 5.303, 18.104], [-5.683, 6.662, 17.943], [-6.118, 3.511, 17.948], [-8.75, 7.226, 18.055], [-5.202, 9.694, 17.961], [-0.113, 2.275, 18.136], [-8.342, 10.298, 18.107], [-4.425, 4.774, 19.471], [-0.952, 7.133, 19.525], [-1.413, 4.051, 19.604], [-7.441, 5.404, 19.432], [-3.952, 7.876, 19.402], [-10.537, 6.008, 19.549], [-6.987, 8.47, 19.434], [-1.851, 1.019, 19.618], [1.669, 3.52, 19.495], [-2.674, 5.955, 21.005], [-3.167, 2.863, 21.036], [0.32, 5.333, 21.053], [-5.68, 6.61, 20.894], [-6.116, 3.506, 20.926], [-8.774, 7.227, 20.913], [-5.26, 9.695, 20.888], [-0.109, 2.258, 21.042], [-8.355, 10.299, 21.01]]}}], "notes_on_the_results": {"notes": ["the chemical potentials given are in the middle of the range that the two crystals allow; the search could add or remove atoms at those, as if from a reservoir, and the interface energy includes what that gained; had the two crystals been their only source, with pure elements left over, the same cells would give about 1.1 J/m², or less if those elements reacted in turn", "in 1 of its 3 cells the two crystals have mixed, so the interface isn't abrupt: the barrier there is that of the mixed layer found, and not of the contact's own crystal and face, and the interface energy includes the heat of that reaction, as far as this thin cell and short search let it go"]}, "run_times": ["structure search with the learned potential PET-MAD, 6 runs (94 to 251 atoms): 392 to 763 s each on 16 vCPUs (AMD EPYC, Intel Xeon).", "r²SCAN relaxation in our DFT code (251 atoms): 312 s on 60 vCPUs (AMD EPYC).", "r²SCAN single point in our DFT code (251 atoms): 618 s on 60 vCPUs (AMD EPYC).", "r²SCAN relaxation in our DFT code, 2 runs (186 to 188 atoms): 392 to 622 s each on 16 vCPUs (Intel Xeon).", "r²SCAN single point in our DFT code (186 atoms): 311 s on 60 vCPUs (AMD EPYC).", "r²SCAN single point in our DFT code (188 atoms): 187 s on 16 vCPUs (AMD EPYC)."]}